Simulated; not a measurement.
{"formula": "YPuO2Te", "space_group": "I4mm", "property": "band gap", "method": {"name": "HSE06, without phonons or spin–orbit coupling", "program": "dft", "known_error": "We have no test on such magnets, and in our tests on four magnetic dioxides of actinides HSE06 missed the measured gap by 0.3 eV on average."}, "notes": ["The least direct gap is taken within one spin.", "Spin–orbit coupling, which is left out, splits a partly filled f shell, and may change this gap markedly.", "Coordinates of k are in the reciprocal axes of the conventional cell.", "The remaining notes are on the crystal's structure and ground state.", "A partly filled 5f shell has several states in r²SCAN, and a calculation can end in one that is up to 0.1 eV per atom above the lowest, with another gap and another ranking of the magnetic orders.", "r²SCAN puts the filled 5f levels of plutonium too high and the empty ones too low, so the real gap may be much wider than r²SCAN's, as it was by 1.5 to 2 eV in our tests of three dioxides.", "r²SCAN can choose the wrong magnetic order, or give one to a crystal that really has none."], "caution": "The crystal's structure or ground state is in some doubt; see the notes after the results.", "structure": {"cell": {"a": 3.964, "c": 12.64}, "sites": [["Y", "2a", 0, 0, 0], ["Pu", "2a", 0, 0, 0.3191], ["O", "4b", 0, 0.5, 0.4152], ["Te", "2a", 0, 0, 0.6598]], "relaxed_in": "r²SCAN", "starting_structure": "a calculated one from the Alexandria database"}, "values": {"band_gap_eV": 1.91, "gap_type": "indirect", "valence_top_at": "zone-boundary point k = (0.5, 0, 0.5)", "conduction_bottom_at": "zone-boundary point k = (0.5, 0.5, 0)", "least_direct_gap_eV": 2.31, "least_direct_gap_at": "zone-boundary point k = (0, 0, 1)", "band_gap_with_spin_orbit_eV": null}, "ground_state": {"method": "r²SCAN", "program": "dft", "energy_above_hull_meV_per_atom": 4, "band_gap_eV": 0.34, "band_gap_with_spin_orbit_eV": 0.28, "magnetic_order": "ferromagnetic", "kind_of_order_is_decided_in_this_method": false}, "notes_on_the_results": {"notes": ["Both edges belong to the majority spin.", "HSE06 with spin–orbit coupling isn't set up here for magnets. The change that the coupling makes in r²SCAN would leave a gap of 1.85 eV, but what it does to this partly filled shell there needn't hold in HSE06.", "The remaining notes are on the crystal's structure and ground state.", "The ground state's moments on plutonium are the spins alone, without the orbital moments that spin–orbit coupling brings. The real moments on plutonium, and their order, may be quite different, or they may vanish.", "A distortion to a lower symmetry strains the crystal by up to 0.5% and shifts atoms by up to 0.06 Å, which is averaged out in the structure that is given."]}, "run_times": {"this_property": ["HSE06 single point with band energies, 2 runs (5 atoms, 64 k-points, bands at 8 k-points, spin-polarised): 3.0 to 3.4 min each on 16 vCPUs (Intel Xeon).", "PBEsol+U single point, 2 runs (5 atoms, 36 k-points, spin-polarised): 12 to 52 s each on 4 vCPUs (Intel Xeon).", "PBEsol+U search for the lowest filling of the orbitals (5 atoms, 36 k-points, spin-polarised, light settings): 69 s on 4 vCPUs (Intel Xeon).", "Together these used 1.8 vCPU-hours."]}}